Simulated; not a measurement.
{"formula": "Sr2CmSbO6", "space_group": "P2_1/c", "property": "refractive index and optical absorption", "method": {"name": "r²SCAN by independent particles, moved to HSE06's gap, without excitons, local fields, phonons or spin–orbit coupling", "program": "dft", "known_error": "We have no test on magnets, and in our tests on 54 other crystals with direct gaps over 1.2 eV, it missed the refractive index measured below the gap by 3% on average."}, "notes": ["In a magnet one shift for all transitions is crude, and those within an ion's own shell, which colour many such crystals, are missing. If p, d or f levels of Cm and Sb form a band edge, spin–orbit coupling mixes them, which can brighten a weak or forbidden transition, though not one that parity forbids, and can shrink the spread between polarisations. r²SCAN misplaces the f levels of Cm, so the transitions from or to them are unreliable.", "Spin–orbit coupling, which is left out, narrows the band gap by an estimated 0.47 eV, and may move the onsets by as much.", "The onsets share the error of HSE06's gap. We have no test on such magnets, and in our tests on four magnetic dioxides of actinides HSE06 missed the measured gap by 0.3 eV on average.", "The remaining notes are on the crystal's structure and ground state.", "Nearly all the compounds of Cm from which the hull is built are copies of like elements' compounds, so a missing competing phase is likelier than usual.", "The gap in r²SCAN is typically 20 to 30% too narrow, by our tests.", "With spin–orbit coupling a gap in r²SCAN is usually too narrow, so it needn't be nearer the real one than the gap without.", "r²SCAN can choose the wrong magnetic order, or give one to a crystal that really has none."], "structure": {"cell": {"a": 5.87, "b": 5.973, "c": 10.184, "beta": 124.86}, "sites": [["Sr", "4e", 0.2606, 0.0406, 0.7502], ["Cm", "2a", 0, 0, 0], ["Sb", "2d", 0.5, 0, 0.5], ["O", "4e", 0.1825, 0.0292, 0.2701], ["O", "4e", 0.272, 0.6912, 0.0441], ["O", "4e", 0.3627, 0.2274, 0.0494]], "relaxed_in": "r²SCAN", "starting_structure": "a guess, made by putting other elements into another crystal's structure, with its cell estimated from like compounds, by learned potentials and a fit to DFT's volumes"}, "values": {"refractive_index_at_long_wavelengths": 1.92, "electronic_permittivity": 3.68, "refractive_index_at_589_nm": 1.95, "refractive_index_at_589_nm_by_polarisation": {"nearly perpendicular to the ab plane": 1.94, "along b": 1.95, "at 9° from a": 1.96}, "birefringence_at_long_wavelengths": 0.012, "birefringence_at_589_nm": 0.013, "abbe_number": 41, "onset_of_direct_absorption_at_1_per_μm_eV": 4.66, "onset_above_band_gap_eV": 0.37, "onset_of_direct_absorption_at_10_per_μm_eV": 5.27, "direct_absorption_at_589_nm_per_μm": 0, "efficiency_of_an_ideal_solar_cell_0.5_μm_thick_by_direct_absorption_percent": 0.0}, "ground_state": {"method": "r²SCAN", "program": "dft", "energy_above_hull_meV_per_atom": 0, "magnetic_order": "antiferromagnetic"}, "notes_on_the_results": {"notes": ["Every transition is moved up by 1.37 eV, which makes the least direct gap 4.58 eV, as in HSE06. The band gap in HSE06 is 4.30 eV, and without phonons nothing is absorbed between the two.", "The transition across r²SCAN's least direct gap, at Γ, is weak: its Kane energy 2|p|²/m is 0.62 eV, as a mean over polarisations. The first transition at that point whose mean Kane energy is 1 eV or more lies 1.75 eV higher.", "Some polarisation reaches 1 per μm at 4.60 eV, and at 4.76 eV all of them do, a spread of 0.16 eV. The first polarisation lies along b and the last at 48° from c, 90° apart.", "Up to 12 eV, the mean ε₂, smoothed by 0.1 eV, has peaks of 1.6 at 5.4 eV, 4.0 at 7.3 eV and 5.6 at 10.2 eV."]}, "run_times": {"this_property": ["HSE06 single point with band energies (20 atoms, 24 k-points, bands at 4 k-points, spin-polarised): 7.2 min on 16 vCPUs (Intel Xeon).", "r²SCAN single point with independent-particle optics, 2 runs (20 atoms, 140 k-points, spin-polarised): 2.0 min (1 k-point for the optics, 77 empty bands) and 32 min (106 empty bands, k·p interpolation between the k-points) on 16 vCPUs (Intel Xeon).", "Together these used 11 vCPU-hours."]}}